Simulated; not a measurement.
{"formula": "Sc2Pt2Ga3Si", "space_group": "Cm", "property": "relaxed structure and formation energy", "method": {"name": "r²SCAN", "program": "dft", "known_error": "On alloys and other crystals with few anions or none in our tests, it missed measured formation enthalpies by 0.05 eV per atom and volumes by 1.5% on average. Its competing phases and elements may have used any of our builds. Put on one zero, their energies agreed within 0.13 meV per atom in nine of ten, but about one magnetic run in fifty ended in another state."}, "notes": ["A learned potential took the relaxation's first steps, and DFT finished it. No distortion of lower symmetry was looked for, except any that an order of spins or orbitals brings, so the crystal may be unstable against one.", "The values with spin–orbit coupling rest on a further run, with no atom moved. All the others leave it out.", "The hull is built from a list of measured and predicted phases of these elements, in the same method. Most of those were relaxed by a learned potential and then loosely by DFT, which in a few left the potential's cell as it was.", "In our tests the cohesive energies of 22 transition metals missed by 0.4 eV per atom on average, and a compound carries its elements' errors in proportion.", "The states at the Fermi level are averaged over about 0.1 eV.", "A label such as Sc1 counts that element's sites, in the structure's order.", "The formation energy is relative to hcp Sc (ferromagnetic in r²SCAN, unlike the real metal; the moments lower that metal by about 40 meV per Sc atom), fcc Pt, α-Ga and diamond Si.", "Our list of phases has no other structure of this formula, so none was compared."], "structure": {"cell": {"a": 9.737, "b": 4.203, "c": 6.452, "beta": 90.67}, "sites": [["Sc", "2a", 0, 0, 0], ["Sc", "2a", 0.1664, 0, 0.5074], ["Pt", "2a", 0.2835, 0, 0.9856], ["Pt", "2a", 0.877, 0, 0.5093], ["Ga", "2a", 0.4512, 0, 0.2966], ["Ga", "2a", 0.467, 0, 0.702], ["Ga", "2a", 0.7089, 0, 0.2033], ["Si", "2a", 0.7186, 0, 0.8016]], "relaxed_in": "r²SCAN", "before_relaxation": {"source": "a calculated one from the Open Quantum Materials Database", "space_group": "Cm", "cell": {"a": 9.8, "b": 4.214, "c": 6.518, "beta": 90.71}, "sites": [["Sc", "2a", 0, 0, 0], ["Sc", "2a", 0.1629, 0, 0.508], ["Pt", "2a", 0.2832, 0, 0.9875], ["Pt", "2a", 0.8739, 0, 0.5119], ["Ga", "2a", 0.451, 0, 0.2976], ["Ga", "2a", 0.4644, 0, 0.7046], ["Ga", "2a", 0.7086, 0, 0.2049], ["Si", "2a", 0.7155, 0, 0.8022]]}}, "values": {"formation_energy_eV_per_atom": -0.954, "energy_above_hull_meV_per_atom": 11, "cohesive_energy_eV_per_atom": 5.03, "band_gap_eV": 0.0, "states_at_fermi_level_per_eV_per_atom": 0.24, "unenhanced_sommerfeld_coefficient_mJ_per_K2_per_mol_of_atoms": 0.58, "density_g_per_cm3": 9.02, "volume_Å3_per_atom": 16.5, "magnetic_order": "none", "formation_energy_with_spin_orbit_eV_per_atom": -0.948, "band_gap_with_spin_orbit_eV": 0.0, "states_at_fermi_level_with_spin_orbit_per_eV_per_atom": 0.25, "dimensions_of_bonding": 3, "is_polar": true, "nearest_neighbours_Å": {"Pt–Si": 2.45, "Ga–Si": 2.53, "Pt–Ga": 2.55, "Sc–Pt": 2.76}, "neighbours": {"Sc1": "3 Pt (1 at 2.76 and 2 at 2.98 Å), 7 Ga at 2.86 to 3.20 Å, 3 Si (1 at 3.01 and 2 at 3.26 Å) and 2 Sc at 3.58 and 3.64 Å [2 more Pt at 3.37 to 3.51 Å]", "Sc2": "5 Pt at 2.82 to 3.57 Å, 2 Si at 2.87 Å, 8 Ga at 2.91 to 3.25 Å and 2 Sc at 3.58 and 3.64 Å", "Pt1": "2 Si at 2.49 Å, 4 Ga (2 at 2.57 and 2 at 2.63 Å) and 4 Sc (1 at 2.76, 2 at 2.98 and 1 at 3.28 Å)", "Pt2": "1 Si at 2.45 Å, 5 Ga (1 at 2.55, 2 at 2.59 and 2 at 2.62 Å) and 3 Sc (1 at 2.82 and 2 at 2.94 Å)", "Ga1": "3 Pt (1 at 2.57 and 2 at 2.62 Å), 2 Ga at 2.59 and 2.62 Å and 5 Sc (2 at 2.89, 1 at 3.10 and 2 at 3.25 Å) [2 more Ga at 3.21 Å]", "Ga2 and Ga3": "1 Si at 2.53 to 2.59 Å, 3 Pt at 2.55 to 2.63 Å, 1 Ga at 2.59 to 2.62 Å and 5 Sc at 2.86 to 3.20 Å", "Si": "3 Pt (1 at 2.45 and 2 at 2.49 Å), 2 Ga at 2.53 and 2.59 Å and 5 Sc (2 at 2.87, 1 at 3.01 and 2 at 3.26 Å)"}, "shortest_distances_of_other_pairs_Å": {"Pt–Pt": 3.84}, "lowest_mixture_of_other_formulas": [{"formula": "ScPtSi", "space_group": "Pnma", "share_of_atoms": 0.375, "formation_energy_eV_per_atom": -1.272, "structure_is_from": "the Materials Project"}, {"formula": "ScPt2Ga7", "space_group": "I4/mmm", "share_of_atoms": 0.278, "formation_energy_eV_per_atom": -0.607, "structure_is_by_analogy": true}, {"formula": "ScPtGa2", "space_group": "Cmcm", "share_of_atoms": 0.222, "formation_energy_eV_per_atom": -0.954, "structure_is_by_analogy": true}, {"formula": "Sc3PtGa5", "space_group": "P-62m", "share_of_atoms": 0.125, "formation_energy_eV_per_atom": -0.868, "structure_is_by_analogy": true}], "energy_above_that_mixture_meV_per_atom": 11}, "notes_on_the_results": {"notes": ["The relaxed crystal is itself among the listed phases, one from OQMD.", "No lower state came from starting with parallel spins."]}, "run_times": {"relaxation_and_ground_state": ["The learned potential PET-MAD, first guess at the structure, which DFT may not use (8 atoms): 13 s on 4 vCPUs (Intel Xeon).", "r²SCAN single point, 4 runs (8 atoms): from 13 s (240 k-points, light settings) to 30 s (240 k-points, spin-polarised, light settings) on 4 vCPUs (AMD EPYC), summing to 84 s.", "r²SCAN single point (8 atoms, 750 k-points): 16 s on 16 vCPUs (AMD EPYC).", "r²SCAN relaxation, 2 runs (8 atoms): 18 s (288 k-points, 6 steps) and 23 s (750 k-points, 4 steps) on 16 vCPUs (AMD EPYC).", "r²SCAN single point with band energies (8 atoms, 320 k-points, bands at 424 k-points): 24 s on 16 vCPUs (AMD EPYC).", "r²SCAN single point with density of states (8 atoms, 162 k-points, 1,296-point k-mesh for the density of states): 12 s on 16 vCPUs (AMD EPYC).", "r²SCAN+SOC single point with density of states (8 atoms, 162 k-points, 1,296-point k-mesh for the density of states): 48 s on 16 vCPUs (AMD EPYC).", "Together these used 44 vCPU-minutes."]}}